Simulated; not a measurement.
{"formula": "AgCrO2", "space_group": "R-3m", "property": "orbital make-up of the electronic states", "method": {"name": "r²SCAN+U (U = 1 eV on Cr), with Löwdin's projections of the states", "program": "our DFT code", "known_error": "In our tests on eleven compounds of Cr to Ni, VASP's U, which acts on other orbitals than our DFT code's, gave the d states 1 to 9 points more of the valence edge, in one made the lowest empty state another band's, and moved the d states' centre up by up to 0.4 eV and the anion's p down by up to 0.6 in the five where those were compared, while another choice of orbitals often changes a share by 10 to 60% of itself."}, "notes": ["Our DFT code projects the states on free atoms' orbitals, made orthogonal by Löwdin's method, and our own script averages over energy, so counts and shares are approximate.", "A shell's centre is the mean energy of the middle 80% of its filled states, over all its element's atoms, and its marks are the means around their 10% and 90% points. Its count includes its share of the bonds, so a formally empty shell has one too.", "What a shell has below the lowest energy that is counted, as in the 2s bands of N, O and F, is left out, so its count can be short.", "Energies are from the valence-band top, and states are counted down to −12 eV. A shell may have gaps between its marks, so its centre is a mean and needn't be a level. Weight in a distant band can pull a mark far out, and the centre too.", "The U lowers the filled states of the shell that it acts on and raises the empty ones, so these figures depend on its size.", "The shares of the highest filled and the lowest empty state are means over any states that are degenerate with them. Those within 0.3 eV can differ, since a flatter band nearby can outweigh that state.", "The remaining notes are on the crystal's structure and ground state.", "In our tests on oxides, the gap in r²SCAN with a U missed measured ones by 0.5 eV on average, and was about as often too wide as too narrow.", "r²SCAN+U can choose the wrong magnetic order, or give one to a crystal that really has none."], "caution": "Some of these results are doubtful; see the notes after them.", "structure": {"cell": {"a": 2.996, "c": 18.548}, "sites": [["Ag", "3a", 0, 0, 0], ["Cr", "3b", 0, 0, 0.5], ["O", "6c", 0, 0, 0.1131]], "relaxed_in": "r²SCAN+U (U = 1 eV on Cr)", "starting_structure": "a measured one from the Crystallography Open Database"}, "values": {"filled_shells": {"Ag 4d": {"electrons_per_atom": 9.7, "centre_eV": -3.49, "lower_mark_eV": -5.1, "upper_mark_eV": -1.9}, "Cr 3d": {"electrons_per_atom": 4.1, "centre_eV": -2.3, "lower_mark_eV": -5.7, "upper_mark_eV": -0.4}, "O 2p": {"electrons_per_atom": 5.0, "centre_eV": -3.93, "lower_mark_eV": -6.1, "upper_mark_eV": -1.4}}, "shares_within_0.3_eV_of_the_valence_band_top_percent": {"Cr 3d": 41, "O 2p": 32, "Ag 4d": 18, "the rest": 10}, "shares_within_0.3_eV_of_the_conduction_band_bottom_percent": {"Cr 3d": 26, "O 2p": 15, "Ag 4d": 13, "the rest": 47}, "shares_of_the_highest_filled_state_percent": {"Cr 3d": 40, "O 2p": 34, "Ag 4d": 18, "the rest": 8}, "shares_of_the_lowest_empty_state_percent": {"Ag 4d": 20, "O 2p": 19, "Cr 3d": 10, "the rest": 51}}, "ground_state": {"method": "r²SCAN+U", "program": "our DFT code", "energy_above_hull_meV_per_atom": 0, "magnetic_order": "antiferromagnetic"}, "notes_on_the_results": {"notes": ["The rest of the states lies in shells that aren't named, such as most elements' outer s, or in no orbital, as between the atoms. At the conduction-band bottom it is so large that the named shells are a poor description. Most metals' empty p shells aren't projected on, so their neighbours' counts and shares take in part of that weight."]}, "run_times": {"this_property": ["Our DFT code, r²SCAN+U single point with density of states (8 atoms, 10×10×10 k-mesh, 21×21×21 k-mesh for the density of states, spin-polarised): 24 s on 16 vCPUs (AMD EPYC)."]}}